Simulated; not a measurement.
{"step": "Al(CH3)3Cl* + MoOCl3* → Al(CH3)2Cl* + MoO(CH3)Cl3*", "face": "Mo(111)", "about": "Part of a network of reactions for the thermal atomic layer deposition of Mo on itself. The slab was cut from the crystal at rev-vdW-DF2's lattice (a = 3.149 Å), and is 9.7 Å thick, with its lowest 50% of atoms held. In rev-vdW-DF2 its surface energy is 8% above that of the lowest face that was tried, (110). In rev-vdW-DF2's tests of this slab with Cl, CO and an adatom, a finer k-mesh than the energies' moved an energy of adsorption by up to 0.03 eV (1.5%), a wider cell (where the site was the same) by 0.010 eV (0.6%), and more held layers by 0.06 eV (3.7%), where the percentages are of those energies' mean size.", "method": "Plane-wave PAW DFT in our DFT code. rev-vdW-DF2 made the structures and vibrations, from starts that learned potentials proposed, and r²SCAN+rVV10, optB88-vdW and RPBE are single points on those structures. optB88-vdW is close kin to rev-vdW-DF2, so their agreement shows little, and RPBE has no dispersion, so it binds large fragments too weakly. A star marks what is adsorbed. Each fragment is alone in its cell on a clean face, where a film that grows is crowded and rough. Energies are electronic, with no zero-point energy unless they say so. The slab is Mo84, with its lowest 42 atoms held, in a cell of 1.20 nm² by 27.5 Å, with a dipole correction. Its k-mesh is 2×2 shifted for structures and 3×3 shifted for energies, which are extrapolated from a Gaussian smearing of 0.2 eV. Each energy had a search for lower electronic states. rev-vdW-DF2's also tested for a magnet, and the other methods have spin only where it found one. Reactants and products are each at their lowest found, and apart, from runs that aren't among those timed here. For a metal complex that any cycle doses, a whole silane, H2, O2, O3 and N2O, that is only among the forms in which it lands from the gas.", "search": "The learned potential PET-MAD began 36 scans and 80 guesses with the bonds half made, and refined the lowest.", "known_errors": ["Against 9 binding energies of H, O and small molecules on Ru, Rh and Ir, derived from measurements, the mean absolute error was 0.33 eV (29% of the mean size) in rev-vdW-DF2, 0.49 (43%) in r²SCAN+rVV10, 0.33 (29%) in optB88-vdW and 0.29 (25%) in RPBE. In rev-vdW-DF2, all of them were too strong. RPBE's error is mostly that of NH₃ and two alkanes, which it binds too weakly or not at all. In rev-vdW-DF2, 7 differences between them of over 0.2 eV (0.61 on average) were 25% off, and 100% had the right sign. So rev-vdW-DF2 missed our pass mark (0.2 eV and 25%, with differences under 50% off and 85% right in sign). Trends between faces are barely tested. No measured case had a halogen, a precursor or a large ligand, or was on Mo or a compound.", "In all 26 whole reactions that were checked against tabulated enthalpies (of metal halides, carbonyls and RuO₄), all four methods put the way from the gaseous precursor to the film too far uphill, by a mean 1.6 to 1.9 eV a molecule (47% to 57% of the mean size). Their spread doesn't show this error, and how it's shared among the steps is unknown.", "A random 162 steps were searched again on PET-MAD alone, about three times as hard and from another seed. In rev-vdW-DF2 its top was over 0.1 eV lower (about 14% of a typical barrier) in 24, and that much higher in 11. Only 10 of the lower ones were converged saddles that lead to the products, and those were at most 0.5 eV lower.", "As a test of the program alone, VASP made r²SCAN+rVV10 single points on the same structures for 1099 steps of smaller fragments without spin. Its barriers differed from our DFT code's by a mean 0.004 eV (0.6% of their mean size), and by at most 0.03."], "outcome": "Its barrier is unknown, which doesn't show that the step is slow. The search with the potential found no path from these reactants to these products.", "notes": ["MoOCl3* has no energy, as it relaxed to MoOCl* + 2 Cl*."], "run_times": ["a search for a fragment's poses with the learned potential PET-MAD (122 atoms): 1,261 s on 16 vCPUs (Intel Xeon).", "a search for a step's saddles with the learned potential PET-MAD (127 atoms): 3,580 s on 16 vCPUs (AMD EPYC)."]}